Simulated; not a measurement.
{"film": "amorphous In–W–Zn oxide (In:W:Zn = 3:1:2)", "defect": "one H in an oxygen vacancy", "series": "Single H atoms in oxygen vacancies in amorphous In–W–Zn oxide (In:W:Zn = 3:1:2), from site to site", "method": "Plane-wave PAW DFT in our DFT code, at the one k-point (¼, ¼, ¼) and at the film's own fixed lattice. r²SCAN found the structures, with the middle of a smooth cutoff at 330 eV in the searches and then at 540 eV. HSE06, DD-PBE0 and HISS are single points at those structures, at 510 eV. DD-PBE0 has 1/ε∞ = 0.254 of exact exchange, by the film's calculated ε∞, and HISS is a double range-separated hybrid. An even number of electrons was relaxed without spin, and then tested for a lower magnetic state in r²SCAN, but in the hybrids' single points only at saddles with a narrow gap, and where W has about a fifth or more of r²SCAN's highest filled level. \"HSE06, relaxed\" is no single point, but has each structure converged again in HSE06. At each charge DFT relaxed starting structures about the site, and for a full shell that stayed there a learned potential proposed more. The lowest form at the site was taken, which needn't be the lowest in the cell. Where hops were searched, it then settled, step by step, into any lower minimum that it reaches with its electrons kept, either over less than 0.2 eV or, if that minimum is no hop away, by a way no higher than its lowest hop. Values are for the settled form unless they say otherwise. No search was made for single electrons on one or two W ions, which r²SCAN may not hold. Only forms with the H on metal were searched, and a hydroxyl beside trapped electrons may lie lower, as one did by 1.1 eV in r²SCAN in a cell of amorphous SnO₂. Further electrons count as the defect's if a metal within 4.2 Å of the H has a good share of them, so their trap may be a new bond beside it. Some starts at −1 moved metals, an O or the H by 1 to 3 Å to make room for one, and how fast such a form arises is unknown. The learned potential followed up only the first round of those starts, and only where that gave a new or lower form. A formation energy has the Fermi level at the conduction edge, counts O from ½O₂ and H from ½H₂ at rest, and has Kumagai and Oba's correction for a charge's images. A level (q/q′) is the Fermi level at which those charges tie. Levels are counted from the same method's conduction edge in the perfect cell, with its atoms at rest, so a negative one is in the gap and a positive one in the band. That edge is at Γ, from a 2×2×2 mesh. Electrons that spread over more than a quarter of the atoms are the band's, and give no value. Atoms' shares and charges, lengths and harmonic wavenumbers are r²SCAN's. A free energy adds the ideal gas and three modes for each atom that comes or goes, and no other change in the film's vibrations or edges. To see whether the glass itself had relaxed, each full shell's form was undone, with any missing O put back in the best of up to 25 holes. A form one hop away wasn't, and may include such a gain. It's the end of one of the lowest few hops, and others may end lower. A metal counts as bonded to O and to H within 2.65 and 2.45 Å for In, 2.55 and 2.25 Å for W and 2.5 and 2.25 Å for Zn. A bond to O is broken or made if it passes that by 0.15 Å on both sides. Coordinates are in Å from the O, the vacant site, the H or the middle of two H.", "film's_making": "The film is modelled by 6 cubic and periodic cells of 155 atoms, with no surface and no hydrogen of their own. They're fully oxidised (In at +3, W at +6, Zn at +2), so no cation dopes them, and they have no carriers. A learned potential cooled each from a melt, at 30 K/ps from 1,900 to 700 K, at no pressure. Its cations began mixed at random, and cells so small can't show whether they would separate. r²SCAN relaxed the cells to zero pressure, though a cube keeps a shear stress, mostly of 1 to 2 GPa, and aged them: it put a vacancy (neutral, and +2) or a proton at each O, or a hydride beside each metal atom, relaxed, undid that and relaxed again, and kept forms that were over 0.04 eV lower with no O–O or metal–metal bond. A wider search can still find lower ones. A sputtered or ALD film isn't made so, and its structure may differ.", "known_errors": "A random sample of defects was repeated, across some tens of amorphous oxides of In or Sn with various other cations. At the same structures, 34 r²SCAN levels differed in VASP by 0.03 eV, and 70 formation energies by 0.05 (root mean squares; 2 and 4% of the gap). From each method's conduction edge, 136 levels lay on average 0.53 eV higher in r²SCAN than in the RPA with G₀W₀'s edge, and 0.38 higher in HSE06 (20 and 14% of G₀W₀'s gap). DD-PBE0's and HISS's differed from the RPA's by 2 and 4% of it (root mean squares), though their gaps are 19 and 23% wider. None of those was a one-electron level, or that of a hydroxyl's own search. The following tests are of the same methods in amorphous In–Ga–Zn oxides, and not in this film. At 34 sites r²SCAN's search was repeated with twice the effort and another seed. Of their 60 forms, 49 kept their energy within 0.05 eV. Seven came out lower, by up to 0.4 eV (about 30% of r²SCAN's gap), and four higher, by up to 0.75. Forms in five compositions were relaxed again in cells eight times as large, in r²SCAN at the lower cutoff and with no new search. Some bare vacancies then gave their electrons to the band, and fell by 0.4 to 1.5 eV (30% of r²SCAN's gap or more), so the small cell can hold forms that a film wouldn't. They were all three neutral ones whose filled level lay within 0.3 eV of the conduction edge, three of 13 from there to 0.7, and seven of nine at +1 within 0.6, but none of 13 deeper forms. With electrons kept at the defect, 39 levels moved by 0.05 eV (root mean square; 4% of that gap), and 81 formation energies by 0.06, but 20 others, in which more than five atoms move over 0.5 Å, by 0.18 (15%). Those tests were made before starts that rearrange the film were added at −1. With about twice the starts, that form's energy then stayed within 0.05 eV at 11 of 16 sites, fell at two, by up to 0.7 eV (about half of r²SCAN's gap), and rose at three, by up to 0.5. In cells eight times as large, 20 forms with two electrons trapped beside one H were relaxed again too. Five of the nine whose filled level lay over r²SCAN's conduction edge or within 0.3 eV of it gave them to the band, but none of 11 deeper ones. With their electrons kept, their levels moved by 0.05 eV (root mean square; 3% of r²SCAN's gap).", "lab_check": "Nothing that this method gives for defects in this film has been checked against measurements. Against six measured amorphous oxides with Sn or Mg, HSE06's gaps were on average 31% too narrow, and HISS's and DD-PBE0's 12 and 15% off (root mean squares). What follows is of the same method in oxides of In, Ga and Zn alone. We found no measured thermodynamic level or formation energy of this defect in an amorphous film, so those and their trends with composition are unchecked. In crystalline ZnO, r²SCAN makes H on an O site a shallow donor, as is observed. Five of hydrogen's harmonic wavenumbers in crystalline ZnO and In₂O₃ were 5.3% from measured ones in r²SCAN (root mean square, with the stretches' anharmonicity taken out), which just misses our bar of 5%. This defect's two were 8% low and 5% high. HSE06's gap of amorphous InGaZnO₄ is 21% under measured ones, and DD-PBE0's and HISS's are 8 to 9% over.", "cell": {"atoms": "In30 W10 Zn20 O95", "side_Å": 12.55, "film's_density_g/cm³": 6.67}, "site": "cell 6, site 151 (In2WZn), an O that was chosen at random, apart from its cell's others", "that_O_in_the_perfect_film": {"its_metals_(and_how_many_O_each_has)": "Zn at 2.01 Å (4 O), In at 2.16 Å (5 O), W at 2.22 Å (6 O), In at 2.49 Å (6 O)", "Bader_charge_e": -1.29, "electron's_potential_energy_over_the_mean_at_O_eV": 0.02}, "cell's_gap_eV": {"r²SCAN": 1.95, "HSE06": 3.04, "DD-PBE0": 3.79, "HISS": 3.93, "HSE06, relaxed": 3.1}, "calculated_static_permittivity_in_the_correction": 18.7, "charges": [{"charge": "+1", "starting_structures": "29", "hydrogen_is": "H on metal", "hydrogen": [{"nearest_O_Å": 2.644, "its_metals": "In at 1.81 Å (4 O), Zn at 1.82 Å (3 O)", "Bader_charge_e": -0.43}], "from_the_chosen_site_Å": 0.9, "film's_change": {"furthest_move": "O by 0.79 Å", "move_over_0.5_Å": "2 O and 2 In", "bonds_broken": "4 In–O and 1 Zn–O", "bonds_made": "4 In–O and 1 Zn–O"}, "H's_wavenumbers_cm⁻¹": [1558, 869, 529], "formation_energy_eV": {"r²SCAN": 3.34, "HSE06": 3.34, "DD-PBE0": 3.69, "HISS": 4.02, "HSE06, relaxed": 3.36}, "of_which_the_images'_correction_in_r²SCAN_eV": 0.1, "a_lower_form_one_hop_away": {"hop": "from H on metal to a hydroxyl", "barrier_in_r²SCAN_eV": 1.08, "formation_energy_eV": {"r²SCAN": 2.83, "HSE06": 2.67, "DD-PBE0": 3.01, "HISS": 3.22, "HSE06, relaxed": 2.68}}, "to_add_for_a_free_energy_eV": {"for its O, against 0.2 bar of O₂": {"100 °C": -0.38}, "for its H, against 0.05 bar of H₂": {"100 °C": 0.3}, "note": "Those two gases can't be in equilibrium together. In H₂, water sets a far lower potential for O, which wasn't calculated."}}, {"charge": "0", "starting_structures": "11, of which 1 gave electrons to the conduction band and 1 trapped their charge elsewhere in the film", "hydrogen_is": "H on metal", "hydrogen": [{"nearest_O_Å": 2.612, "its_metals": "Zn at 1.68 Å (3 O), In at 2.04 Å (5 O)", "Bader_charge_e": -0.46}], "from_the_chosen_site_Å": 0.58, "film's_change": {"furthest_move": "Zn by 0.97 Å", "move_over_0.5_Å": "1 Zn and 5 O", "bonds_broken": "3 In–O, 2 W–O and 1 Zn–O", "bonds_made": "2 In–O and 3 Zn–O"}, "trapped_electrons'_Kohn–Sham_level_eV": {"r²SCAN": -0.58, "HSE06": -1.13, "DD-PBE0": -1.84, "HISS": -1.65}, "formation_energy_eV": {"r²SCAN": 3.76, "HSE06": 3.48, "DD-PBE0": 3.49, "HISS": 3.6}}, {"charge": "−1", "starting_structures": "135, of which 26 gave electrons to the conduction band, 6 trapped their charge elsewhere in the film, 6 went to another place or bonding and 2 were passed over, as undoing such a form left the glass itself lower", "hydrogen_is": "H on metal", "hydrogen": [{"nearest_O_Å": 2.264, "its_metals": "Zn at 1.80 Å (2 O), W at 1.90 Å (5 O), In at 2.25 Å (5 O)", "Bader_charge_e": -0.48}], "from_the_chosen_site_Å": 0.79, "film's_change": {"furthest_move": "O by 2.64 Å", "move_over_0.5_Å": "1 O, 1 In and 1 Zn", "bonds_broken": "3 In–O, 2 W–O and 1 Zn–O", "bonds_made": "3 In–O and 2 Zn–O"}, "atoms_within_3.5_Å_xyz": "H 0.00 0.00 0.00; Zn -0.92 -1.49 -0.42; W -0.46 0.96 1.58; In 1.02 1.28 -1.54; O -2.01 0.73 0.74; O 0.80 2.14 0.54; O 1.26 -0.02 2.06; O -1.00 1.62 -1.96; O 2.86 0.39 -0.92; O -1.61 -1.29 -2.23; In 1.39 -2.72 0.27; O -1.02 -0.07 3.04; O 1.20 -0.13 -3.14; In 3.17 0.37 1.19; O -2.25 -2.49 0.63", "H's_wavenumbers_cm⁻¹": [1296, 1140, 890], "trapped_electrons'_Kohn–Sham_level_eV": {"r²SCAN": -1.18, "HSE06": -1.84, "DD-PBE0": -2.55, "HISS": -2.39, "HSE06, relaxed": -1.87}, "of_which_the_images'_correction_in_r²SCAN_eV": 0.05, "to_add_for_a_free_energy_eV": {"for its O, against 0.2 bar of O₂": {"100 °C": -0.38}, "for its H, against 0.05 bar of H₂": {"100 °C": 0.32}, "note": "Those two gases can't be in equilibrium together. In H₂, water sets a far lower potential for O, which wasn't calculated."}}], "level_(+1/−1)_from_the_conduction_edge_eV": {"r²SCAN": 0.19, "HSE06": -0.01, "DD-PBE0": -0.35, "HISS": -0.32, "HSE06, relaxed": -0.05}, "that_level_with_the_lower_forms_one_hop_away_eV": {"r²SCAN": 0.44, "HSE06": 0.33, "DD-PBE0": -0.01, "HISS": 0.08, "HSE06, relaxed": 0.29}, "stable_charge_at_the_conduction_edge,_before_any_hop": {"r²SCAN": "+1", "HSE06": "−1", "DD-PBE0": "−1", "HISS": "−1", "HSE06, relaxed": "−1"}, "those_methods_agree_on_it": false, "formation_energy_of_this_site's_vacancy_with_no_H,_before_any_settling_elsewhere,_by_charge_eV": {"0": {"r²SCAN": 3.01, "HSE06": 2.65, "DD-PBE0": 2.65, "HISS": 2.86}}, "energy_of_filling_it_from_H₂,_for_each_H,_with_electrons_at_the_conduction_edge_eV": {"from charge 0 to +1": {"r²SCAN": 0.33, "HSE06": 0.69, "DD-PBE0": 1.04, "HISS": 1.16}}, "notes": ["At charge +1, the film doesn't go back once the defect is undone, but in r²SCAN stays 0.07 eV over where it began.", "At charge 0, in r²SCAN, the highest filled level lies over the conduction edge or within 0.6 eV of it, so in a larger cell the band may take its electrons.", "At charge 0, relaxing in HSE06 led to another structure, with a move of 0.6 Å, so that has no value.", "At charge −1, a start whose charge was trapped further off, and so doesn't count as this defect's, lay 0.4 eV lower in the search.", "At charge −1, a start in which the vacancy or its H went to another place or bonding lay 0.1 eV lower in the search.", "At charge −1, the film doesn't go back once the defect is undone, but in r²SCAN stays 0.24 eV over where it began.", "In HSE06, HISS and relaxed HSE06, the other charge is the stable one after that hop."], "note_on_the_runs": "A run of rough relaxations has up to four, with the time of all and the steps of the longest.", "run_times": ["rough r²SCAN relaxations of a search, in our DFT code, 95 runs (155 atoms): 117 to 2,503 s each on 4 vCPUs (AMD EPYC, AMD EPYC 9755, Intel Xeon).", "relaxations with a learned potential, and not DFT, 3 runs (155 atoms): 7 to 10 s each on one shared H100.", "r²SCAN relaxation and single point, in our DFT code, 7 runs (155 atoms): 199 to 785 s each on 8 vCPUs (AMD EPYC, AMD EPYC 9755, Intel Xeon).", "single points in HSE06, DD-PBE0, HISS, with the search for lower states, in our DFT code, 2 runs (155 atoms): 670 to 891 s each on 16 vCPUs (AMD EPYC).", "HSE06 relaxation and single point, in our DFT code, 2 runs (155 atoms): 443 to 602 s each on 16 vCPUs (AMD EPYC).", "single points in HSE06, DD-PBE0, HISS, with the search for lower states, in our DFT code, 3 runs (155 atoms): 45 to 95 s each on one H100.", "HSE06 relaxation and single point, in our DFT code, 3 runs (155 atoms): 22 to 60 s each on one H100.", "r²SCAN force constants by finite differences, in our DFT code, 3 runs (155 atoms): 140 to 626 s each on 8 vCPUs (AMD EPYC, AMD EPYC 9755, Intel Xeon).", "the molecule O₂ in each method, in our DFT code (2 atoms): 59 s on one H200.", "the molecule H₂ in each method, in our DFT code (2 atoms): 42 s on one H200.", "single points in r²SCAN, HSE06, DD-PBE0, HISS, with the search for lower states, in our DFT code (155 atoms): 126 s on one H100.", "single points in HSE06, with the search for lower states, in our DFT code (155 atoms): 41 s on one H100."]}